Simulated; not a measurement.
{"formula": "BaV2O6·H2O", "space_group": "P2_12_12_1", "property": "formation and cohesive energy", "units": {"formation energy": "eV per atom", "cohesive energy": "eV per atom"}, "notes": ["These energies are for 0 K, without zero-point motion, and without spin–orbit coupling unless their method names it.", "The ground states with a U are in PBE+U (U = 2.4 eV on V).", "A method without structure_from relaxed the crystal itself. Its time sums all of its runs on this crystal, with any search of magnetic orders. A method with structure_from starts from that ground state, whose runs its time leaves out, and so does one with relaxed_again_from, which then relaxes the crystal by its own method. Runs on elements and free atoms, which many crystals share, are mostly left out too. Machines differ, so like runs' times can differ severalfold. K-points are counted before symmetry."], "caution": "Some of these results are doubtful; see the notes after them.", "calculated": {"the local density approximation": [{"method": "LDA", "program": "our DFT code", "notes": ["Its PAW files were made for PBE, and in tests two programs' LDA formation energies typically differed by 0.01 eV per atom, and by 0.02 in oxides."], "values": {"formation energy": -2.484}, "vCPU_hours": 0.7, "longest_run": "Our DFT code, LDA single point (48 atoms, 16 k-points, spin-polarised): 1.9 min on 4 vCPUs (Intel Xeon)"}], "GGAs": [{"method": "BLYP", "program": "our DFT code", "caution": "Some of these results are doubtful; see the notes after them.", "values": {"formation energy": -2.356}, "vCPU_hours": 1.4, "longest_run": "Our DFT code, BLYP relaxation (48 atoms, 3×3×3 k-mesh, 10 steps): 86 s on 16 vCPUs (AMD EPYC)"}, {"method": "PBE", "program": "VASP 6.6.1", "values": {"formation energy": -2.249}}, {"method": "PBE", "program": "our DFT code", "values": {"formation energy": -2.248}, "vCPU_hours": 1.1, "longest_run": "Our DFT code, PBE single point with band energies (48 atoms, 3×3×3 k-mesh, bands at 19 k-points): 53 s on 16 vCPUs (Intel Xeon)"}, {"method": "PBEsol", "program": "our DFT code", "values": {"formation energy": -2.28}, "vCPU_hours": 0.98, "longest_run": "Our DFT code, PBEsol relaxation (48 atoms, 3×3×3 k-mesh, 8 steps): 68 s on 16 vCPUs (Intel Xeon)"}, {"method": "PBEsol", "program": "VASP 6.6.1", "values": {"formation energy": -2.285}}, {"method": "revPBE", "program": "our DFT code", "caution": "Some of these results are doubtful; see the notes after them.", "values": {"formation energy": -2.146}, "vCPU_hours": 1.1, "longest_run": "Our DFT code, revPBE single point with band energies (48 atoms, 3×3×3 k-mesh, bands at 48 k-points): 72 s on 16 vCPUs (Intel Xeon)"}, {"method": "RPBE", "program": "our DFT code", "caution": "Some of these results are doubtful; see the notes after them.", "values": {"formation energy": -2.152}, "vCPU_hours": 1.1, "longest_run": "Our DFT code, RPBE relaxation (48 atoms, 3×3×3 k-mesh, 11 steps): 56 s on 16 vCPUs (Intel Xeon)"}], "GGAs with dispersion forces": [{"method": "BEEF-vdW", "program": "VASP 6.6.1", "values": {"formation energy": -2.259}}, {"method": "optB86b-vdW", "program": "VASP 6.6.1", "values": {"formation energy": -2.349}}, {"method": "optB88-vdW", "program": "VASP 6.6.1", "values": {"formation energy": -2.416}}, {"method": "PBE+D3", "program": "our DFT code", "values": {"formation energy": -2.242}, "vCPU_hours": 0.83, "longest_run": "Our DFT code, PBE+D3 single point with band energies (48 atoms, 3×3×3 k-mesh, bands at 48 k-points): 36 s on 16 vCPUs (AMD EPYC)"}, {"method": "rev-vdW-DF2", "program": "VASP 6.6.1", "values": {"formation energy": -2.341}}, {"method": "revPBE+D3", "program": "our DFT code", "values": {"formation energy": -2.132}, "vCPU_hours": 0.9, "longest_run": "Our DFT code, revPBE+D3 relaxation (48 atoms, 3×3×3 k-mesh, 8 steps): 66 s on 16 vCPUs (AMD EPYC)"}, {"method": "rVV10", "program": "VASP 6.6.1", "values": {"formation energy": -2.371}}, {"method": "vdW-DF-cx", "program": "VASP 6.6.1", "values": {"formation energy": -2.294}}, {"method": "vdW-DF2", "program": "VASP 6.6.1", "values": {"formation energy": -2.48}}, {"method": "vdW-DF3-opt2", "program": "VASP 6.6.1", "values": {"formation energy": -2.368}}], "meta-GGAs": [{"method": "LAK", "program": "VASP 6.6.1", "values": {"formation energy": -2.446}, "notes_on_the_results": {"notes": ["Its formation energy is from bcc Ba (space group Im-3m), bcc V (space group Im-3m, antiferromagnetic in LAK, unlike the real metal), O₂ molecules and H₂ molecules."]}}, {"method": "MS2", "program": "VASP 6.6.1", "values": {"formation energy": -2.269}}, {"method": "r²SCAN", "program": "our DFT code", "values": {"formation energy": -2.399, "cohesive energy": 5.39}, "vCPU_hours": 1.1, "longest_run": "Our DFT code, r²SCAN single point with band energies (48 atoms, 3×3×3 k-mesh, bands at 43 k-points): 56 s on 16 vCPUs (AMD EPYC)"}, {"method": "r²SCAN", "program": "VASP 6.6.1", "values": {"formation energy": -2.408, "cohesive energy": 5.38}}, {"method": "r²SCAN", "program": "ABINIT 10.8.3", "notes": ["With this program's PAW files, the formation energies of some oxides, nitrides and fluorides lay 0.04 to 0.07 eV per atom from another program's in tests."], "values": {"formation energy": -2.359}}, {"method": "r²SCAN+D3", "program": "our DFT code", "values": {"formation energy": -2.401}, "vCPU_hours": 1.1, "longest_run": "Our DFT code, r²SCAN+D3 relaxation (48 atoms, 3×3×3 k-mesh, 11 steps): 49 s on 16 vCPUs (Intel Xeon)"}, {"method": "r²SCAN+D4", "program": "our DFT code", "values": {"formation energy": -2.428}, "vCPU_hours": 1.2, "longest_run": "Our DFT code, r²SCAN+D4 relaxation (48 atoms, 12 k-points, 7 steps): 50 s on 16 vCPUs (Intel Xeon)"}, {"method": "r²SCAN+rVV10", "program": "our DFT code", "values": {"formation energy": -2.428, "cohesive energy": 5.49}, "vCPU_hours": 1.1, "longest_run": "Our DFT code, r²SCAN+rVV10 relaxation (48 atoms, 3×3×3 k-mesh, 11 steps): 46 s on 16 vCPUs (Intel Xeon)"}, {"method": "SCAN", "program": "VASP 6.6.1", "values": {"formation energy": -2.429}, "notes_on_the_results": {"notes": ["Its formation energy is from bcc Ba (space group Im-3m), bcc V (space group Im-3m, ferromagnetic in SCAN, unlike the real metal), O₂ molecules and H₂ molecules."]}}], "functionals with a Hubbard U": [{"method": "PBE+U", "program": "our DFT code", "is_fitted_to_such_measurements": true, "notes": ["The reference energies of O₂, F₂, Cl₂ and each metal with a U, and most values of U, were fitted to measured formation enthalpies, which may have included this crystal's."], "values": {"formation energy": -2.353}, "vCPU_hours": 1.1, "longest_run": "Our DFT code, PBE+U single point with band energies (48 atoms, 72 k-points, bands at 19 k-points): 61 s on 16 vCPUs (Intel Xeon)"}], "hybrid functionals": [{"method": "B3LYP", "program": "our DFT code", "caution": "Some of these results are doubtful; see the notes after them.", "values": {}, "vCPU_hours": 3.0, "longest_run": "Our DFT code, B3LYP relaxation (48 atoms, 8 k-points, 8 steps): 2.6 min on 16 vCPUs (AMD EPYC)"}, {"method": "HSE06", "program": "our DFT code", "values": {"formation energy": -2.306}, "vCPU_hours": 2.4, "longest_run": "Our DFT code, HSE06 relaxation (48 atoms, 8 k-points, 7 steps): 1.9 min on 16 vCPUs (AMD EPYC)", "notes_on_the_results": {"notes": ["Its formation energy is from bcc Ba (space group Im-3m), bcc V (space group Im-3m, ferromagnetic in the lowest state that our search found in HSE06, unlike the real metal; the moments lower it by about 35 meV per atom), O₂ molecules and H₂ molecules."]}}, {"method": "HSE06+D3", "program": "our DFT code", "values": {"formation energy": -2.278}, "vCPU_hours": 2.1, "longest_run": "Our DFT code, HSE06+D3 relaxation (48 atoms, 8 k-points, 8 steps): 2.4 min on 16 vCPUs (Intel Xeon)", "notes_on_the_results": {"notes": ["Its formation energy is from bcc Ba (space group Im-3m), bcc V (space group Im-3m, ferromagnetic in the lowest state that our search found in HSE06+D3, unlike the real metal; the moments lower it by about 35 meV per atom), O₂ molecules and H₂ molecules."]}}, {"method": "HSEsol", "program": "our DFT code", "values": {"formation energy": -2.347}, "vCPU_hours": 8.4, "longest_run": "Our DFT code, HSEsol relaxation (48 atoms, 8 k-points, 10 steps): 21 min on 16 vCPUs (AMD EPYC)", "notes_on_the_results": {"notes": ["Its formation energy is from bcc Ba (space group Im-3m), bcc V (space group Im-3m, ferromagnetic in the lowest state that our search found in HSEsol, unlike the real metal), O₂ molecules and H₂ molecules."]}}, {"method": "PBE0", "program": "our DFT code", "values": {}, "vCPU_hours": 2.6, "longest_run": "Our DFT code, PBE0 relaxation (48 atoms, 8 k-points, 7 steps): 2.3 min on 16 vCPUs (AMD EPYC)"}, {"method": "r²SCAN0", "program": "our DFT code", "values": {}, "vCPU_hours": 2.6, "longest_run": "Our DFT code, r²SCAN0 relaxation (48 atoms, 8 k-points, 6 steps): 3.9 min on 16 vCPUs (Intel Xeon)"}, {"method": "r²SCANh", "program": "our DFT code", "values": {}, "vCPU_hours": 2.6, "longest_run": "Our DFT code, r²SCANh relaxation (48 atoms, 8 k-points, 6 steps): 3.3 min on 16 vCPUs (Intel Xeon)"}]}, "without_a_value": [{"methods": ["AM05 in VASP"], "why": "It ran, and gave no value of this that we count. Its report says: Elemental O couldn't be calculated in AM05, so there is no formation energy."}, {"methods": ["revTPSS in VASP"], "why": "It gave no result. It was stopped before it finished."}, {"methods": ["r²SCAN-L in VASP"], "why": "Our set-up doesn't run it."}, {"methods": ["OFR2 in VASP"], "why": "Our set-up doesn't run it."}], "notes_on_the_results": {"notes": ["The starting structure is one from the Crystallography Open Database (Avtamonova et al., Izvestiya Akademii Nauk SSSR, Neorganicheskie Materialy, 1988), to which we added H by geometry, with 48 atoms in the primitive cell."], "notes_on_several_methods": [{"methods": ["BLYP", "revPBE", "RPBE", "B3LYP"], "note": "Its relaxation moved far from the starting structure, so its bonding may differ from the real crystal's."}]}}